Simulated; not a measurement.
{"formula": "La8Ir4Pt", "space_group": "C2/m", "property": "electric field gradients and quadrupole couplings", "method": {"name": "r²SCAN", "program": "dft", "known_error": "These runs use the DFT code's usual PAW data, as the ground state did."}, "notes": ["The gradients are for atoms at rest. Vzz is the tensor's principal value of largest size. A coupling is the size of eQVzz/h, for the isotope's tabulated quadrupole moment Q (Stone, IAEA, INDC(NDS)-0833, 2021). A site's number counts its element's sites in the structure's order.", "Spin–orbit coupling is left out, which can move the gradients at and beside Ir and Pt. In our tests it moved some heavy elements' by next to nothing, and Bi's in Bi₂Se₃ by over half.", "We haven't compared a gradient at Pt with measurement, so the known error doesn't cover it.", "The gradients are those of the magnetic state, whose order, uneven filling of the orbitals or slight distortion can give a site a gradient or an asymmetry that the structure's symmetry forbids. Where it makes a site's atoms differ, the largest is given. An NQR line leaves out the hyperfine field of that order, which would split it."], "caution": "Some of these results are doubtful; see the notes after them.", "values": {"sites": {"La1": {"Vzz_1e21_V_per_m2": 5.9, "asymmetry": 0.15, "isotope": "139La", "quadrupole_coupling_size_MHz": 29.4, "highest_NQR_line_MHz": 6.28}, "La2": {"Vzz_1e21_V_per_m2": -4.49, "asymmetry": 0.59, "isotope": "139La", "quadrupole_coupling_size_MHz": 22.4, "highest_NQR_line_MHz": 4.62}, "La3": {"Vzz_1e21_V_per_m2": 4.86, "asymmetry": 0.23, "isotope": "139La", "quadrupole_coupling_size_MHz": 24.2, "highest_NQR_line_MHz": 5.16}, "La4": {"Vzz_1e21_V_per_m2": 6.27, "asymmetry": 0.36, "isotope": "139La", "quadrupole_coupling_size_MHz": 31.2, "highest_NQR_line_MHz": 6.6}, "Ir1": {"Vzz_1e21_V_per_m2": -8.59, "asymmetry": 0.19, "Vzz_axis": "at 64° to its shortest bond (to La)", "isotope": "191Ir", "quadrupole_coupling_size_MHz": 169, "highest_NQR_line_MHz": 85.2}, "Ir2": {"Vzz_1e21_V_per_m2": -8.58, "asymmetry": 0.42, "Vzz_axis": "at 68° to its shortest bond (to La)", "isotope": "191Ir", "quadrupole_coupling_size_MHz": 169, "highest_NQR_line_MHz": 87.1}, "Pt": {"Vzz_1e21_V_per_m2": 5.85, "asymmetry": 0.34}}}, "structure": {"cell": {"a": 17.928, "b": 4.267, "c": 13.034, "beta": 125.32}, "sites": [["La", "4i", 0.0616, 0, 0.6773], ["La", "4i", 0.1775, 0, 0.0349], ["La", "4i", 0.3023, 0, 0.4347], ["La", "4i", 0.4496, 0, 0.8048], ["Ir", "4i", 0.1234, 0, 0.3913], ["Ir", "4i", 0.3697, 0, 0.1476], ["Pt", "2a", 0, 0, 0]], "relaxed_in": "r²SCAN", "starting_structure": "a calculated one from the Alexandria database"}, "ground_state": {"method": "r²SCAN", "program": "dft", "energy_above_hull_meV_per_atom": 10, "magnetic_order": "ferromagnetic", "kind_of_order_is_decided_in_this_method": false}, "notes_on_the_results": {"notes": ["The gradient at Pt is what is left of large parts that cancel.", "The gradient at Ir1 and Ir2 is less sure than the known error says.", "At La1, La2, La3, La4 and Pt, a coarser mesh of k-points may change the gradient by up to a quarter, or by 0.04 × 10²¹ V/m² where it is small.", "The remaining notes are on the crystal's structure and ground state.", "DFT often gives a metal weak moments that the real one lacks, so this one's may not be real."]}, "run_times": {"this_property": ["r²SCAN single point with electric field gradients (13 atoms, 450 k-points, spin-polarised): 7.1 min on 16 vCPUs (Intel Xeon).", "r²SCAN single point with electric field gradients on a coarser k-mesh as a check (13 atoms, 240 k-points, spin-polarised): 11 min on 16 vCPUs (Intel Xeon).", "Together these used 4.7 vCPU-hours."]}}